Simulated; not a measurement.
{"formula": "RuRhPt", "space_group": "I4mm", "property": "electric field gradients and quadrupole couplings", "method": {"name": "r²SCAN", "program": "dft", "known_error": "These runs use's own PAW data, which differ from the ground state's."}, "notes": ["The gradients are for atoms at rest. Vzz is the tensor's principal value of largest size. A coupling is the size of eQVzz/h, for the isotope's tabulated quadrupole moment Q (Stone, IAEA, INDC(NDS)-0833, 2021).", "Spin–orbit coupling is left out, which can move the gradients at and beside Pt. In our tests it moved some heavy elements' by next to nothing, and Bi's in Bi₂Se₃ by over half.", "We haven't compared a gradient at Pt with measurement, so the known error doesn't cover it."], "caution": "Some of these results are doubtful; see the notes after them.", "structure": {"cell": {"a": 2.704, "c": 11.62}, "sites": [["Ru", "2a", 0, 0, 0], ["Rh", "2a", 0, 0, 0.3467], ["Pt", "2a", 0, 0, 0.6689]], "relaxed_in": "r²SCAN", "starting_structure": "a calculated one from the Alexandria database"}, "values": {"sites": {"Ru": {"Vzz_1e21_V_per_m2": -1.41, "asymmetry": 0.0, "isotope": "101Ru", "quadrupole_coupling_size_MHz": 15.7, "highest_NQR_line_MHz": 4.71}, "Rh": {"Vzz_1e21_V_per_m2": -1.33, "asymmetry": 0.0}, "Pt": {"Vzz_1e21_V_per_m2": 1.96, "asymmetry": 0.0, "Vzz_axis": "along c"}}}, "ground_state": {"method": "r²SCAN", "program": "dft", "energy_above_hull_meV_per_atom": 8, "magnetic_order": "none"}, "notes_on_the_results": {"notes": ["At Pt, a coarser mesh of k-points changes the gradient by 6%.", "By Löwdin's projections in the DFT code, Pt's d orbitals hold 8.86 electrons, and dxy + dx²−y² − (dxz + dyz)/2 − dz² is −0.01, with z along the axis of Vzz. These counts move charge from anions to cations, so they compare only between sites with like neighbours, and to about 0.03 electron. A positive imbalance makes Vzz more positive, but uneven p orbitals, which aren't counted, often outweigh it.", "The gradient at Pt is what is left of large parts that cancel.", "At Ru and Rh, a coarser mesh of k-points may change the gradient by up to a quarter, or by 0.04 × 10²¹ V/m² where it is small."]}, "run_times": {"this_property": ["r²SCAN single point with electric field gradients (3 atoms, 24,696 k-points): 2.2 min on 4 vCPUs (Intel Xeon).", "r²SCAN single point with electric field gradients on a coarser k-mesh as a check (3 atoms, 9,000 k-points): 47 s on 4 vCPUs (Intel Xeon).", "r²SCAN single point (3 atoms, 4,608 k-points): 18 s on 4 vCPUs (AMD EPYC).", "Together these used 13 vCPU-minutes."]}}